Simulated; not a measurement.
{"formula": "MgMnVO4", "space_group": "C222_1", "property": "electric field gradients and quadrupole couplings", "method": {"name": "r²SCAN+U (U = 1.7 eV on Mn and 1 eV on V)", "program": "dft", "known_error": "In our tests on 74 crystals, none a known magnet or with a U, 83 quadrupole couplings lay typically 10% from the measured ones, but small ones can be far off, and in four salts with nearly degenerate d orbitals Fe's Mössbauer splittings were mostly 1.6 to 3 times too large."}, "notes": ["The gradients are for atoms at rest. Vzz is the tensor's principal value of largest size. A coupling is the size of eQVzz/h, for the isotope's tabulated quadrupole moment Q (Stone, IAEA, INDC(NDS)-0833, 2021). A site's number counts its element's sites in the structure's order.", "The remaining notes are on the crystal's structure and ground state.", "In our tests on oxides, the gap in r²SCAN with a U missed measured ones by 0.5 eV on average, and was about as often too wide as too narrow.", "r²SCAN+U can choose the wrong magnetic order, or give one to a crystal that really has none.", "With a U, an order of the d orbitals can distort a crystal far more than it really does."], "caution": "The crystal's structure or ground state is in some doubt; see the notes after the results.", "structure": {"cell": {"a": 8.303, "b": 8.592, "c": 8.548}, "sites": [["Mg", "8c", 0.1277, 0.1273, 0.1281], ["Mn", "4a", 0.7525, 0, 0], ["Mn", "4b", 0, 0.7533, 0.25], ["V", "8c", 0.1245, 0.3726, 0.3785], ["O", "8c", 0.1061, 0.3699, 0.1411], ["O", "8c", 0.1174, 0.1482, 0.3682], ["O", "8c", 0.1233, 0.3898, 0.6045], ["O", "8c", 0.1542, 0.1127, 0.8782]], "relaxed_in": "r²SCAN+U (U = 1.7 eV on Mn and 1 eV on V)", "starting_structure": "a guess, made by putting other elements into another crystal's structure, and relaxing or resizing it with learned potentials"}, "values": {"sites": {"Mg": {"Vzz_1e21_V_per_m2": -0.87, "asymmetry": 0.4, "isotope": "25Mg", "quadrupole_coupling_size_MHz": 4.2, "highest_NQR_line_MHz": 1.22}, "Mn1": {"Vzz_1e21_V_per_m2": -2.69, "asymmetry": 0.68, "isotope": "55Mn", "quadrupole_coupling_size_MHz": 21.5, "highest_NQR_line_MHz": 5.99}, "Mn2": {"Vzz_1e21_V_per_m2": 0.48, "asymmetry": 0.3, "isotope": "55Mn", "quadrupole_coupling_size_MHz": 3.86, "highest_NQR_line_MHz": 1.14}, "V": {"Vzz_1e21_V_per_m2": 5.03, "asymmetry": 0.35, "Vzz_axis": "towards a neighbouring O", "isotope": "51V", "quadrupole_coupling_size_MHz": 6.33, "highest_NQR_line_MHz": 1.34}, "O1": {"Vzz_1e21_V_per_m2": -2.65, "asymmetry": 0.76, "isotope": "17O", "quadrupole_coupling_size_MHz": 1.64, "highest_NQR_line_MHz": 0.452}, "O2": {"Vzz_1e21_V_per_m2": 3.38, "asymmetry": 0.61, "isotope": "17O", "quadrupole_coupling_size_MHz": 2.09, "highest_NQR_line_MHz": 0.589}, "O3": {"Vzz_1e21_V_per_m2": -2.0, "asymmetry": 0.39, "isotope": "17O", "quadrupole_coupling_size_MHz": 1.24, "highest_NQR_line_MHz": 0.36}, "O4": {"Vzz_1e21_V_per_m2": 1.73, "asymmetry": 0.74, "isotope": "17O", "quadrupole_coupling_size_MHz": 1.07, "highest_NQR_line_MHz": 0.296}}}, "ground_state": {"method": "r²SCAN+U", "program": "dft", "energy_above_hull_meV_per_atom": 0, "magnetic_order": "antiferromagnetic"}, "notes_on_the_results": {"notes": ["By Löwdin's projections, V's d orbitals hold 3.16 electrons, and dxy + dx²−y² − (dxz + dyz)/2 − dz² is +0.59, with z along the axis of Vzz. These counts move charge from anions to cations, so they compare only between sites with like neighbours, and to about 0.03 electron. A positive imbalance makes Vzz more positive, but uneven p orbitals, which aren't counted, often outweigh it.", "The gradients are those of the magnetic state, whose order, uneven filling of the orbitals or slight distortion can give a site a gradient or an asymmetry that the structure's symmetry forbids. Where it makes a site's atoms differ, the largest is given. Vzz runs from +3.26 to +3.38 at O2 and from −2.00 to −1.88 at O3. An NQR line leaves out the hyperfine field of that order, which would split it.", "The remaining notes are on the crystal's structure and ground state.", "The crystal's relaxation began in space group P4_122 with 28 atoms in the primitive cell, and didn't keep that symmetry.", "The electrons with a U may settle in several states, and this is the lowest that a search found in this cell."]}, "run_times": {"this_property": ["r²SCAN+U single point with electric field gradients (56 atoms, 96 k-points, spin-polarised): 6.7 min on 16 vCPUs (AMD EPYC).", "r²SCAN+U single point (56 atoms, 96 k-points, spin-polarised): 8.2 min on 16 vCPUs (AMD EPYC).", "Together these used 4.0 vCPU-hours."]}}